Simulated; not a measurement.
{"formula": "Ba2YCu2CoO7", "space_group": "Pmmm", "property": "surface energy and work function", "of": {"face": "(0 1 1)", "termination": "half a plane of O, with CuO at 0.47 Å beneath it as cut"}, "method": {"name": "r²SCAN on a slab", "program": "dft", "known_error": "In our r²SCAN tests on four faces of Fe and Ni, work functions were 0.25 to 1.0 eV too low, and Fe's mean surface energy matched measurement; other magnets' are untested."}, "notes": ["The slab was started in the crystal's magnetic order, and no other was tried at the face.", "The surface stress is rough: in our test on one face of a metal, it went from 0.8 to 1.9 N/m with the mesh and the thickness.", "The moments are sizes, for each element's outermost atoms, however deep those lie. Each is within a sphere whose radius is about 0.4 of its atom's shortest bond, so a change in that bond at the face changes the value by that alone.", "The cut leaves half of one plane on each side, and a face that ends in a whole plane can have very different values.", "The cut breaks 16.9 Ba–O (2.76 to 2.95 Å), 4.2 Cu–O (1.94 Å), 4.2 Y–O (2.41 Å) and 2.1 Co–O (1.93 Å) bonds per nm², for the two new faces together.", "The slab's atoms weren't shaken in DFT, so any distortion that orders the orbitals at the face may have been missed. In our tests with a U on six faces whose ions have a choice of orbitals, shaking lowered two surface energies, by 12 and 23%.", "The slab is bare and stoichiometric. A learned potential (PET-OMat) chose its cut and starting positions, from which r²SCAN relaxed it. A reconstruction may have been missed, and no other thickness was tried.", "The remaining notes are on the crystal's structure and ground state.", "r²SCAN binds monovalent Cu in oxides too weakly against divalent Cu and the metal, by about 0.1 eV for each Cu atom in our test against measurement. So it makes Cu₂O unstable against CuO and Cu, though the real one is stable.", "A non-collinear magnetic order, of which none was calculated, may be lower.", "Without a U, r²SCAN can turn an insulating oxide or halide with moments into a metal.", "r²SCAN can give a metal moments that are too large, or that the real one lacks, and can choose the wrong order."], "caution": "Some of these results are doubtful; see the notes after them.", "values": {"surface_energy_J_per_m2": 1.01, "work_function_eV": 3.85, "tensile_surface_stress_averaged_over_directions_N_per_m": 0.7, "outer_atoms_move_out_from_slab_middle_A": {"O": -0.3}, "moment_within_spheres_of_topmost_atoms_μB": {"Co": {"least": 1.85, "greatest": 2.4}}, "their_moment_within_spheres_in_the_crystal_μB": {"Co": 2.01}}, "structure": {"cell": {"a": 3.843, "b": 3.868, "c": 11.679}, "sites": [["Ba", "2q", 0, 0, 0.3132], ["Y", "1a", 0, 0, 0], ["Cu", "2t", 0.5, 0.5, 0.1358], ["Co", "1h", 0.5, 0.5, 0.5], ["O", "1d", 0.5, 0, 0.5], ["O", "2r", 0, 0.5, 0.1227], ["O", "2s", 0.5, 0, 0.1224], ["O", "2t", 0.5, 0.5, 0.3483]], "relaxed_in": "r²SCAN", "starting_structure": "a calculated one from the Materials Project", "slab": {"atoms": 78, "thickness_A": 11.0, "surface_cell": {"a": 7.69, "b": 12.89, "gamma": 72.7}}}, "ground_state": {"method": "r²SCAN", "program": "dft", "energy_above_hull_meV_per_atom": 32, "magnetic_order": "antiferromagnetic"}, "notes_on_the_results": {"notes": ["In r²SCAN+U (U = 2.3 eV on Co) the crystal has a gap of 0.09 eV. Here it's relaxed and cut without the U, which our slabs keep only for closed shells, or for magnets with a clear gap. The slab's d or f electrons may still have settled in other orbitals than the crystal's, which isn't checked directly.", "Another cut of this face gives 1.08 J/m², as the mean of its two sides.", "Another cut of this face gives 0.97 J/m², as the mean of its two sides."]}, "run_times": {"this_property": ["The learned potential PET-OMat, first guess at the structure, which DFT may not use (26 atoms): 8 s on 4 vCPUs (AMD EPYC).", "The learned potential PET-OMat, screening and relaxations of candidate slabs, 4 runs: from 90 s (at most 96 atoms, 1 face) to 6.5 min (at most 142 atoms, 6 faces) on 16 vCPUs (AMD EPYC), summing to 13 min.", "r²SCAN relaxation in a fixed cell, 5 runs (spin-polarised, cell with vacuum): from 3.1 min (26 atoms, 50 k-points, 5 steps) to 17 min (78 atoms, 15 k-points, 6 steps) on 16 vCPUs (Intel Xeon), summing to 50 min.", "r²SCAN single point, 9 runs (spin-polarised): from 3.1 min (26 atoms, 672 k-points) to 24 min (78 atoms, 40 k-points, cell with vacuum) on 16 vCPUs, summing to 1.8 h.", "r²SCAN single point with band energies (78 atoms, 40 k-points, bands at 17 k-points, spin-polarised, cell with vacuum): 17 min on 16 vCPUs (Intel Xeon).", "Together these used 50 vCPU-hours.", "These runs were for 5 cuts of its faces together."]}}